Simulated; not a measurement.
{"formula": "Sc4BiSb2Te", "space_group": "P2/m", "property": "relaxed structure and formation energy", "method": {"name": "r²SCAN+rVV10", "program": "dft"}, "notes": ["A learned potential took the relaxation's first steps, and DFT finished it. No distortion of lower symmetry was looked for, except any that an order of spins or orbitals brings, so the crystal may be unstable against one.", "The values with spin–orbit coupling rest on a further run, with no atom moved. All the others leave it out.", "The hull is built from a list of measured and predicted phases of these elements, in the same method. Most of those were relaxed by a learned potential and then loosely by DFT, which in a few left the potential's cell as it was.", "In our tests the cohesive energies of 22 transition metals missed by 0.4 eV per atom on average, and a compound carries its elements' errors in proportion.", "Without spin–orbit coupling, which lowers free atoms of Tl, Pb, Bi and Po, the cohesive energy is too high.", "The states at the Fermi level are averaged over about 0.1 eV.", "A label such as Sc1 counts that element's sites, in the structure's order.", "The formation energy is relative to hcp Sc (ferromagnetic in r²SCAN+rVV10, unlike the real metal; the moments lower that metal by about 40 meV per Sc atom), rhombohedral Bi, rhombohedral Sb and trigonal Te.", "Our list of phases has no other structure of this formula, so none was compared."], "structure": {"cell": {"a": 7.212, "b": 4.16, "c": 7.217, "beta": 109.35}, "sites": [["Sc", "2m", 0.2451, 0, 0.7402], ["Sc", "2n", 0.2516, 0.5, 0.2581], ["Bi", "1a", 0, 0, 0], ["Sb", "1f", 0, 0.5, 0.5], ["Sb", "1g", 0.5, 0, 0.5], ["Te", "1e", 0.5, 0.5, 0]], "relaxed_in": "r²SCAN+rVV10", "before_relaxation": {"source": "a calculated one from the Alexandria database", "space_group": "P2/m", "cell": {"a": 7.249, "b": 4.192, "c": 7.253, "beta": 109.42}, "sites": [["Sc", "2m", 0.2459, 0, 0.7403], ["Sc", "2n", 0.2527, 0.5, 0.2586], ["Bi", "1a", 0, 0, 0], ["Sb", "1f", 0, 0.5, 0.5], ["Sb", "1g", 0.5, 0, 0.5], ["Te", "1e", 0.5, 0.5, 0]]}}, "values": {"formation_energy_eV_per_atom": -1.134, "energy_above_hull_meV_per_atom": 12, "cohesive_energy_eV_per_atom": 4.57, "band_gap_eV": 0.0, "states_at_fermi_level_per_eV_per_atom": 0.3, "unenhanced_sommerfeld_coefficient_mJ_per_K2_per_mol_of_atoms": 0.7, "density_g_per_cm3": 6.18, "volume_Å3_per_atom": 25.54, "magnetic_order": "none", "formation_energy_with_spin_orbit_eV_per_atom": -1.128, "band_gap_with_spin_orbit_eV": 0.0, "states_at_fermi_level_with_spin_orbit_per_eV_per_atom": 0.31, "dimensions_of_bonding": 3, "is_polar": false, "nearest_neighbours_Å": {"Sc–Sb": 2.9, "Sc–Bi": 2.97, "Sc–Te": 2.98}, "neighbours": {"Sc1": "3 Sb (2 at 2.90 and 1 at 2.92 Å), 1 Bi at 2.97 Å and 2 Te at 2.99 Å", "Sc2": "3 Sb (1 at 2.91 and 2 at 2.92 Å), 2 Bi at 2.97 Å and 1 Te at 2.98 Å", "Bi": "6 Sc at 2.97 Å [octahedron]", "Sb1": "6 Sc (4 at 2.90 and 2 at 2.91 Å) [octahedron]", "Sb2": "6 Sc at 2.92 Å [octahedron]", "Te": "6 Sc (2 at 2.98 and 4 at 2.99 Å) [TeSc₆ octahedron]"}, "lowest_mixture_of_other_formulas": [{"formula": "Sc3Sb2Te", "space_group": "P6_3/mmc", "share_of_atoms": 0.75, "formation_energy_eV_per_atom": -1.24, "structure_is_by_analogy": true}, {"formula": "ScBi", "space_group": "P6_3/mmc", "share_of_atoms": 0.25, "formation_energy_eV_per_atom": -0.864, "structure_is_from": "our own calculations"}], "energy_above_that_mixture_meV_per_atom": 12}, "notes_on_the_results": {"notes": ["No lower state came from starting with parallel spins."], "on_the_method": {"known_error": "On compounds with a large volume per atom in our tests, it missed measured formation enthalpies by 0.06 eV per atom and volumes by 1.7% on average. Its competing phases and elements may have used any of our builds. Put on one zero, their energies agreed within 0.13 meV per atom in nine of ten, but about one magnetic run in fifty ended in another state."}}, "run_times": {"relaxation_and_ground_state": ["The learned potential PET-MAD, first guess at the structure, which DFT may not use (8 atoms): 11 s on 4 vCPUs (Intel Xeon).", "r²SCAN+rVV10 single point, 2 runs (8 atoms): 12 s (144 k-points, light settings) and 13 s (48 k-points, spin-polarised) on 4 vCPUs (AMD EPYC).", "r²SCAN+rVV10 single point, 3 runs (8 atoms): from 7 s (144 k-points, spin-polarised, light settings) to 10 s (420 k-points) on 16 vCPUs (AMD EPYC), summing to 25 s.", "r²SCAN+rVV10 relaxation (8 atoms, 200 k-points, 5 steps): 13 s on 16 vCPUs (AMD EPYC).", "r²SCAN+rVV10 single point with band energies (8 atoms, 240 k-points, bands at 324 k-points): 13 s on 16 vCPUs (AMD EPYC).", "r²SCAN+rVV10 single point with density of states (8 atoms, 96 k-points, 768-point k-mesh for the density of states): 12 s on 16 vCPUs (AMD EPYC).", "r²SCAN+rVV10+SOC single point with density of states (8 atoms, 96 k-points, 768-point k-mesh for the density of states): 33 s on 16 vCPUs (AMD EPYC).", "Together these used 28 vCPU-minutes."]}}